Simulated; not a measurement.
{"formula": "FeScIn2O6", "space_group": "R3", "property": "electric field gradients and quadrupole couplings", "method": {"name": "r²SCAN+U (U = 2.5 eV on Fe)", "program": "dft", "known_error": "In our tests on 74 crystals, none a known magnet or with a U, 83 quadrupole couplings lay typically 10% from the measured ones, but small ones can be far off, and in four salts with nearly degenerate d orbitals Fe's Mössbauer splittings were mostly 1.6 to 3 times too large."}, "notes": ["The gradients are for atoms at rest. Vzz is the tensor's principal value of largest size. A coupling is the size of eQVzz/h, for the isotope's tabulated quadrupole moment Q (Stone, IAEA, INDC(NDS)-0833, 2021). A site's number counts its element's sites in the structure's order.", "Spin–orbit coupling is left out, which can move the gradients at and beside In. In our tests it moved some heavy elements' by next to nothing, and Bi's in Bi₂Se₃ by over half.", "The gradients are those of the magnetic state, whose order, uneven filling of the orbitals or slight distortion can give a site a gradient or an asymmetry that the structure's symmetry forbids. Where it makes a site's atoms differ, the largest is given. An NQR line leaves out the hyperfine field of that order, which would split it.", "The remaining notes are on the crystal's structure and ground state.", "In our tests on oxides, the gap in r²SCAN with a U missed measured ones by 0.5 eV on average, and was about as often too wide as too narrow.", "r²SCAN+U can choose the wrong magnetic order, or give one to a crystal that really has none."], "caution": "Some of these results are doubtful; see the notes after them.", "values": {"sites": {"Fe": {"Vzz_1e21_V_per_m2": 1.67, "asymmetry": 0.0}, "Sc": {"Vzz_1e21_V_per_m2": 1.48, "asymmetry": 0.0, "isotope": "45Sc", "quadrupole_coupling_size_MHz": 7.87, "highest_NQR_line_MHz": 1.69}, "In1": {"Vzz_1e21_V_per_m2": 4.96, "asymmetry": 0.0, "Vzz_axis": "along c", "isotope": "115In", "quadrupole_coupling_size_MHz": 92.6, "highest_NQR_line_MHz": 15.4}, "In2": {"Vzz_1e21_V_per_m2": 6.09, "asymmetry": 0.0, "Vzz_axis": "along c", "isotope": "115In", "quadrupole_coupling_size_MHz": 114, "highest_NQR_line_MHz": 19.0}, "O1": {"Vzz_1e21_V_per_m2": -4.03, "asymmetry": 0.98, "isotope": "17O", "quadrupole_coupling_size_MHz": 2.5, "highest_NQR_line_MHz": 0.663}, "O2": {"Vzz_1e21_V_per_m2": 3.8, "asymmetry": 0.74, "isotope": "17O", "quadrupole_coupling_size_MHz": 2.35, "highest_NQR_line_MHz": 0.65}}}, "structure": {"cell": {"a": 5.354, "c": 14.276}, "sites": [["Fe", "3a", 0, 0, 0], ["Sc", "3a", 0, 0, 0.4984], ["In", "3a", 0, 0, 0.2136], ["In", "3a", 0, 0, 0.7123], ["O", "9b", 0.0159, 0.3768, 0.2695], ["O", "9b", 0.0183, 0.7146, 0.1005]], "relaxed_in": "r²SCAN+U (U = 2.5 eV on Fe)", "starting_structure": "a calculated one from the Alexandria database"}, "ground_state": {"method": "r²SCAN+U", "program": "dft", "energy_above_hull_meV_per_atom": 55, "magnetic_order": "antiferromagnetic"}, "notes_on_the_results": {"notes": ["By Löwdin's projections, In1's p orbital along the axis of Vzz holds 0.40 electrons, and the two across it 0.41 each on average; In2's p orbital along the axis of Vzz holds 0.39 electrons, and the two across it 0.42 each on average. These counts move charge from anions to cations, so they compare only between sites with like neighbours, and to about 0.03 electron. In our tests an imbalance of under 0.2 electron followed the gradient poorly.", "Where the asymmetry is near 1, Vzz's sign and axis say little."]}, "run_times": {"this_property": ["r²SCAN+U single point with electric field gradients (20 atoms, 200 k-points, spin-polarised): 48 s on 16 vCPUs (AMD EPYC).", "r²SCAN+U single point (20 atoms, 200 k-points, spin-polarised): 89 s on 16 vCPUs (AMD EPYC).", "Together these used 37 vCPU-minutes."]}}